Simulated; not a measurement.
{"formula": "PrGeBO5", "space_group": "P3_1", "property": "quasiparticle band gap", "method": {"name": "G₀W₀ from r²SCAN, without phonons or spin–orbit coupling", "program": "our DFT code", "known_error": "In our tests on five crystals with 4f electrons in the core, to which it gave 4 to 7 eV, G₀W₀ from r²SCAN lay 0.4 to 2.2 eV above the measured gap, mostly an edge of absorption, which real 4f levels can lower."}, "notes": ["The 4f electrons of Pr are held in the core, so this is the gap between the other bands, and any 4f level inside it is missed. There is no harder PAW file with that core, so every run has the usual one for Pr.", "Excitons absorb light below this gap: by some tens of meV in a covalent semiconductor, by up to several tenths of an eV in an oxide, and by 1 to 4 eV where molecular ions or separate groups, such as NO₂⁻ or VO₄³⁻, hold them.", "Our DFT code gives the quasiparticle levels, and our own scripts extrapolate them in plane waves and k-points and interpolate them onto a denser mesh of k-points.", "Coordinates of k are in the reciprocal axes of the conventional cell.", "The remaining notes are on the crystal's structure and ground state.", "Pr is calculated as trivalent, with its 4f electrons held in the core, so their moment and levels are left out. Its PAW file is pslibrary's, regenerated with an added f projector that was set by agreement with VASP.", "Pr's filled 4f level can really lie above the anions' bands, and narrow the gap greatly. Pr₂O₃'s measured optical gap is 3.9 eV (quoted by Boust et al., arXiv:2110.00400), while in our test HSE06 gave 5.3 with Pr's 4f shell frozen."], "caution": "Some of these results are doubtful; see the notes after them.", "values": {"band_gap_eV": 7.13, "gap_type": "indirect, but nearly direct", "valence_top_at": "M", "conduction_bottom_at": "Γ", "least_direct_gap_eV": 7.18, "least_direct_gap_at": "Γ", "numerical_error_eV": 0.08, "quasiparticle_weight_at_valence_top": 0.8, "quasiparticle_weight_at_conduction_bottom": 0.84, "gap_between_the_same_states_in_r²SCAN_eV": 4.83, "gap_between_the_same_states_with_bare_exchange_eV": 14.9}, "structure": {"cell": {"a": 6.983, "c": 6.802}, "sites": [["Pr", "3a", 0.0021, 0.4156, 0], ["Ge", "3a", 0.4226, 0.0066, 0.1673], ["B", "3a", 0.0163, 0.8996, 0.9697], ["O", "3a", 0.02, 0.0646, 0.1019], ["O", "3a", 0.138, 0.6126, 0.6762], ["O", "3a", 0.1564, 0.3508, 0.3439], ["O", "3a", 0.3259, 0.1411, 0.3278], ["O", "3a", 0.5474, 0.3892, 0.6535]], "relaxed_in": "r²SCAN", "starting_structure": "a calculated one from the Materials Project"}, "ground_state": {"method": "r²SCAN", "program": "our DFT code", "energy_above_hull_meV_per_atom": 0, "band_gap_eV": 4.83, "magnetic_order_without_4f_moments": "none"}, "notes_on_the_results": {"notes": ["Other k-points, in another valley or along a flat band, lie so near an edge in energy that whether the gap is direct is too close to tell. Taken at face value, the valence band is about as high at a point near k = (0.33, 0.33, 0.01) as at M.", "In r²SCAN the valence-band top is at a point near k = (0.33, 0.33, 0.01), where G₀W₀'s band is too near its own top to tell which is higher.", "On 24 k-points, with the screening and the empty bands cut off at 100 eV, G₀W₀'s gap is an unconverged 6.68 eV. Extrapolating the mesh, from 8 and 24 points, changes that by −0.01 eV. Extrapolating the basis, by runs with harder PAW files and cutoffs of up to 260 eV on a coarser mesh, and by a remainder that is fitted to higher cutoffs in small cells, changes it by +0.46 eV. The numerical error is about ±0.08 eV, mostly from the basis."]}, "run_times": {"this_property": ["Our DFT code, G₀W₀@r²SCAN quasiparticle energies with their ground state, 4 runs (24 atoms): from 23 s (3 k-points, 739 bands, 100 eV screening cutoff) to 2.2 min (3 k-points, 1,470 bands, 165 eV screening cutoff) on 4 vCPUs (Intel Xeon), summing to 4.2 min.", "Our DFT code, G₀W₀@r²SCAN quasiparticle energies with their ground state, 2 runs (24 atoms): 84 s (24 k-points, 739 bands, 100 eV screening cutoff) and 4.6 min (3 k-points, 2,822 bands, 260 eV screening cutoff) on 16 vCPUs (Intel Xeon).", "Our DFT code, r²SCAN single point with band energies (24 atoms, 4×4×4 k-mesh, bands at 4 k-points): 24 s on 4 vCPUs (Intel Xeon).", "Together these used 1.9 vCPU-hours."]}}